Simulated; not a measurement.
{"fragment": "SiH2I2", "formula": "SiH2I2", "covered_by": "F*, 21 in the cell, or 15.4 a nm²", "face": "C54-TiSi₂(111)", "about": "Part of a network of reactions for the thermal atomic layer deposition of TiSi2 on itself. The slab was cut from the crystal at rev-vdW-DF2's lattice (a = 4.805, b = 8.267, c = 8.541 Å), and is 6.9 Å thick, with its lowest 42% of atoms held and Si outermost. In rev-vdW-DF2 it had the lowest surface energy of 26 endings of 9 low-index faces that aren't polar, each in its smallest cell, at chemical potentials midway between those of the film's equilibria with its two neighbouring solids. In rev-vdW-DF2's tests of this slab with Cl, CO and an adatom, a finer k-mesh than the energies' moved an energy of adsorption by up to 0.01 eV (1.1%), a wider cell (where the site was the same) by 0.006 eV (0.5%), and more held layers by 0.04 eV (3.5%), where the percentages are of those energies' mean size. The film is taken to be this form of the crystal, though it may grow in another, or be amorphous.", "method": "Plane-wave PAW DFT in our DFT code. rev-vdW-DF2 made the structures and vibrations, from starts that learned potentials proposed, and r²SCAN+rVV10, optB88-vdW and RPBE are single points on those structures. optB88-vdW is close kin to rev-vdW-DF2, so their agreement shows little. RPBE has no dispersion, so it binds large fragments too weakly, to the slab and to each other. A star marks what is adsorbed. Energies are electronic, with no zero-point energy unless they say so. PET-MAD ran with D3 dispersion. The slab is Ti24Si48, with its lowest 30 atoms held, in a cell of 1.36 nm² by 27.5 Å, with a dipole correction. Its k-mesh is 2×2 shifted for structures and 3×3 for energies, which are extrapolated from a Gaussian smearing of 0.2 eV. Each energy had a search for lower electronic states. rev-vdW-DF2's also tested for a magnet, and the other methods have spin only where it found one. In a bond or a structure the slab's atoms are marked (s) and the layer's (l), and z is from the slab's highest atom under the layer alone. Atoms count as bonded within 1.22 times the sum of their covalent radii plus 0.1 Å, and hollows of different stacking aren't told apart. Wavenumbers are with the slab held still, so by the reduced mass the stretch of a bond to one of its atoms is too low, by up to about half where that atom is much the lighter. The layer is held still too, so the stretch of a heavy atom's bond to one of its light atoms can be several times too low. The layer's copies are spectators, and whatever the equation names is added to them. Every structure has that same count, which stay whole on the slab but are arranged anew, and its energy is taken against the layer alone, as its own search arranged it, which needn't be the lowest way. What is added can squeeze the spectators into the rest of a small cell, which can cost more than on a wide face at this coverage. Only a metal atom that is added, bare or in a complex, may bond to spectators, and not if one of its ligands is their like. Any other bond to one counts as another species, and so as another step. Whether such a layer would form, or last at a process's temperature, isn't tested here.", "the_layer_alone_in_rev-vdW-DF2": {"copies_by_their_bonds": {"F to 1 Si and 1 Ti": 11, "F to 1 Si": 9, "F to 2 Ti": 1}, "it_rebuilds_the_face": "It moves atoms of the slab by up to about 1.7 Å."}, "known_errors": ["Against 9 binding energies of H, O and small molecules on Ru, Rh and Ir, derived from measurements, the mean absolute error was 0.33 eV (29% of the mean size) in rev-vdW-DF2, 0.49 (43%) in r²SCAN+rVV10, 0.33 (29%) in optB88-vdW and 0.29 (25%) in RPBE. In rev-vdW-DF2, all of them were too strong. RPBE's error is mostly that of NH₃ and two alkanes, which it binds too weakly or not at all. In rev-vdW-DF2, 7 differences between them of over 0.2 eV (0.61 on average) were 25% off, and 100% had the right sign. So rev-vdW-DF2 missed our pass mark (0.2 eV and 25%, with differences under 50% off and 85% right in sign). Trends between faces are barely tested. No measured case had a halogen, a precursor or a large ligand, or was on Mo or a compound.", "That check is of clean faces. Among spectators only two values were checked, water's binding among O on Ru and CO's barrier to burning among O on Rh (with 0.44 of a layer, against the measured 0.5), and the mean absolute error was 0.18 eV (20% of the mean size) in rev-vdW-DF2, 0.33 (37%) in r²SCAN+rVV10, 0.18 (21%) in optB88-vdW and 0.27 (30%) in RPBE. These are too few for a pass.", "A lower arrangement may exist. A fragment that is no step's reactant has seldom had such a start.", "Of 161 random states and tops on covered faces, a search twice as long from another seed found one lower by over 0.1 eV for 29 (18%), by 1.12 eV at most, and only a higher one for 25. It found one for 1 of the 2 that had none.", "In 14 random cases with no spin in the narrower cells, VASP's r²SCAN+rVV10 gave the saddles' heights over their two ends within 0.008 eV of this program's on average (1.0% of their mean size), and 0.04 eV at worst."], "search": "The learned potential PET-MAD relaxed 112 starts, and then 64 changes to the lowest. The starts brought the free molecule down onto the layer or into a hole in it, or took its poses from the clean face, so a lower form may lie behind a barrier. Some were set aside, as one of the slab's atoms left its site (7 starts); it broke up (6 starts). Another learned potential relaxed the lowest again. DFT relaxed 5 of the proposed structures.", "reaction": "SiH2I2(g) → SiH2I2*", "its_energy_eV": {"covered": {"rev-vdW-DF2": -0.44, "r²SCAN+rVV10": -0.46, "optB88-vdW": -0.64, "RPBE": 0.23, "range": "0.87 eV, 197% of their mean size (0.20 eV without RPBE)", "signs": "differ, but only by RPBE's"}, "clean": {"rev-vdW-DF2": -0.52, "r²SCAN+rVV10": -0.5, "optB88-vdW": -0.58, "RPBE": 0.34}}, "rise_from_the_clean_face_eV": {"rev-vdW-DF2": 0.08, "r²SCAN+rVV10": 0.04, "optB88-vdW": -0.06, "RPBE": -0.11, "range": "0.19 eV, of values near zero (0.14 eV without RPBE)", "signs": "differ"}, "in_rev-vdW-DF2": {"bonded": "it lies clear of the slab", "bonded_on_the_clean_face": "I to 1 Ti", "bonds_to_the_slab_Å": "none, and the nearest contact is 3.86 Å", "own_bonds_Å": {"I1–Si2": 2.46, "Si2–H3": 1.49, "Si2–H4": 1.49, "Si2–I5": 2.45}, "bader_charge_e": 0.08, "bader_charges_e": {"I1": -0.47, "Si2": 2.28, "H3": -0.62, "H4": -0.62, "I5": -0.49}, "work_function_eV": {"the_layer_alone": 6.11, "with_it": 6.06}, "wavenumbers_cm-1": "10 16 27 28 31 64 83 315 377 489 640 765 907 2164 2189", "to_the_nearest_spectators_Å": ["H3–F(l) 2.82", "H3–F(l) 2.94", "I1–F(l) 3.49"], "structure_Å": "I1 0.00 0.00 2.52; Si2 -1.54 -1.91 2.61; H3 -2.09 -2.13 1.24; H4 -2.62 -1.60 3.58; I5 -0.40 -3.96 3.31; F(l) -2.43 -3.47 -1.22; F(l) -4.34 -1.08 -0.33; F(l) 1.75 -0.80 -0.39"}, "notes": ["SiH2I2* is bound differently on the clean face (I to 1 Ti), so the two faces' values are of unlike states."], "doubts": ["Some of these results are doubtful; see the notes after them."], "notes_on_the_results": {"doubts": ["SiH2I2*, with the layer, moves an atom of the slab by about 1.7 Å, so it doesn't simply lie on the face as that was cut.", "SiH2I2* on the clean face has a pose 0.46 eV lower in rev-vdW-DF2 that counts as broken, though its Si–H distance is only 2.06 Å, so its energy depends on where a bond is taken to end.", "In rev-vdW-DF2 2 of 5 starts of SiH2I2* on the clean face didn't stay as they were. The lowest of those became SiHI2* + H*, 0.46 eV below the given state, which may be short-lived.", "On PET-MAD 17 of 112 starts of SiH2I2* on the clean face broke up, so it may split as it lands. Its state is only the lowest that stayed whole."]}, "run_times": ["a search for a fragment's layers with the learned potential PET-MAD (102 atoms): 4,499 s on 16 vCPUs (AMD EPYC).", "anneals by molecular dynamics, and relaxations with a learned potential, and not DFT (93 atoms): 82 s on one shared H100.", "relaxations with a learned potential, and not DFT, 2 runs (93 to 98 atoms): 1 to 4 s each on one shared H100.", "rev-vdW-DF2 relaxation of a slab in our DFT code, 10 runs (93 to 98 atoms): 66 to 219 s each on 16 vCPUs (AMD EPYC, Intel Xeon).", "rev-vdW-DF2 single point on a slab in our DFT code, with a search for lower electronic states, 6 runs (93 to 98 atoms): 32 to 372 s each on 16 vCPUs (AMD EPYC, Intel Xeon).", "a search for a fragment's poses with the learned potential PET-MAD (77 atoms): 744 s on 16 vCPUs (AMD EPYC).", "a search for a fragment's poses among spectators with the learned potential PET-MAD (98 atoms): 789 s on 16 vCPUs (Intel Xeon).", "r²SCAN+rVV10 single point on a slab in our DFT code, with a search for lower electronic states, 3 runs (93 to 98 atoms): 146 to 331 s each on 16 vCPUs (AMD EPYC, Intel Xeon).", "optB88-vdW single point on a slab in our DFT code, with a search for lower electronic states, 3 runs (93 to 98 atoms): 46 to 96 s each on 16 vCPUs (AMD EPYC, Intel Xeon).", "RPBE single point on a slab in our DFT code, with a search for lower electronic states, 3 runs (93 to 98 atoms): 39 to 175 s each on 16 vCPUs (AMD EPYC, Intel Xeon).", "rev-vdW-DF2 force constants of an adsorbate by finite differences in our DFT code (98 atoms): 551 s on 16 vCPUs (Intel Xeon)."]}